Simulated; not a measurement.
{"formula": "C4H6N10", "space_group": "P2_1/c", "property": "band gap", "method": {"name": "HSE06, without phonons or spin–orbit coupling, but for the values that name the coupling", "program": "dft", "known_error": ""}, "structure": {"cell": {"a": 3.461, "b": 12.066, "c": 8.725, "beta": 105.26}, "sites": [["C", "4e", 0.2222, 0.215, 0.3727], ["C", "4e", 0.2764, 0.1112, 0.8863], ["H", "4e", 0.0729, 0.0532, 0.3286], ["H", "4e", 0.217, 0.7244, 0.3603], ["H", "4e", 0.3599, 0.0839, 0.5165], ["N", "4e", 0.0186, 0.1283, 0.7455], ["N", "4e", 0.0131, 0.7397, 0.7616], ["N", "4e", 0.2678, 0.1055, 0.4006], ["N", "4e", 0.3751, 0.0039, 0.9322], ["N", "4e", 0.4121, 0.2051, 0.9688]], "relaxed_in": "r²SCAN+rVV10", "starting_structure": "a measured one from the Crystallography Open Database"}, "values": {"band_gap_eV": 2.31, "gap_type": "direct", "valence_top_at": "Γ", "conduction_bottom_at": "Γ", "least_direct_gap_eV": 2.31, "band_gap_with_spin_orbit_eV": 2.3}, "ground_state": {"method": "r²SCAN+rVV10", "program": "dft", "energy_above_hull_meV_per_atom": 182, "band_gap_eV": 1.59, "magnetic_order": "none"}, "notes_on_the_results": {"notes": ["The gap with spin–orbit coupling is HSE06's, less the 0.01 eV that the coupling takes from the gap in r²SCAN on this structure."]}, "run_times": {"this_property": ["HSE06 single point with band energies (40 atoms, 28 k-points, bands at 7 k-points): 23 s on 16 vCPUs (AMD EPYC).", "r²SCAN single point (40 atoms, 28 k-points): 13 s on 4 vCPUs (AMD EPYC).", "r²SCAN single point (40 atoms, 132 k-points): 11 s on 16 vCPUs (AMD EPYC).", "r²SCAN single point with band energies, 2 runs (40 atoms, 28 k-points): 4 s (bands at 6 k-points) and 9 s (bands at 98 k-points) on 16 vCPUs (AMD EPYC).", "r²SCAN+SOC single point with band energies (40 atoms, 28 k-points, with a search for the band edges over many further k-points): 24 s on 16 vCPUs (AMD EPYC).", "Together these used 20 vCPU-minutes.", "Of these, the runs added for a study of the band edges with spin–orbit coupling (methods run: r²SCAN, r²SCAN+SOC) used 14 vCPU-minutes.", "A calculation may also rest on runs that weren't added for it."]}}